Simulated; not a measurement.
{"formula": "InSn2Br5", "space_group": "I4/mcm", "property": "band gap under pressure", "method": {"name": "r²SCAN+rVV10, from cells of slightly less and more volume with the shape and atoms relaxed, at 0 K", "program": "dft", "known_error": "In our tests of r²SCAN on nine mostly stiff crystals without moments, the gap's dE/d ln V was on average 1.0 eV from the measured one and its dE/dP 7 meV per GPa, though a soft crystal's error per GPa can be many times that."}, "notes": ["The slopes leave out spin–orbit coupling, which can change them.", "The remaining notes are on the crystal's structure and ground state.", "The gap of a halide in r²SCAN+rVV10 is typically 25 to 35% too narrow, by our tests."], "structure": {"cell": {"a": 8.277, "c": 14.22}, "sites": [["In", "4a", 0, 0, 0.25], ["Sn", "8h", 0.1742, 0.6742, 0], ["Br", "4c", 0, 0, 0], ["Br", "16l", 0.1605, 0.6605, 0.3602]], "relaxed_in": "r²SCAN+rVV10", "starting_structure": "a calculated one from the Materials Project"}, "values": {"gap_slope_with_pressure_meV_per_GPa": -152, "gap_slope_with_log_volume_eV": 2.76, "least_direct_gap_slope_with_log_volume_eV": 2.99, "hydrostatic_bulk_modulus_GPa": 18.2}, "ground_state": {"method": "r²SCAN+rVV10", "program": "dft", "energy_above_hull_meV_per_atom": 0, "band_gap_eV": 2.35, "band_gap_with_spin_orbit_eV": 2.29, "magnetic_order": "none"}, "notes_on_the_results": {"notes": ["With 2% less and more volume (steps of 0.02 in ln V), and the shape and atoms relaxed, the pressure changes by +0.39 and −0.34 GPa, which is a bulk modulus of 18.2 GPa. Each 1% of volume changes a by 0.28% and c by 0.44%.", "The r²SCAN+rVV10 gap changes by −55 meV when squeezed and by +56 meV when stretched, so dE/d ln V is 2.76 eV and dE/dP is −152.2 meV per GPa.", "The least direct gap changes by −59 meV when squeezed and by +61 meV when stretched, so its dE/d ln V is 2.99 eV and its dE/dP is −164.7 meV per GPa."]}, "run_times": {"this_property": ["r²SCAN+rVV10 relaxation in a fixed cell, 5 runs (16 atoms, 75 k-points): from 6 s (1 step) to 14 s (3 steps) on 16 vCPUs (AMD EPYC), summing to 46 s.", "r²SCAN+rVV10 single point with band energies, 3 runs (16 atoms, 3×3×3 k-mesh): from 7 s (bands at 22 k-points) to 8 s (bands at 23 k-points) on 16 vCPUs (AMD EPYC), summing to 22 s.", "Together these used 18 vCPU-minutes."]}}